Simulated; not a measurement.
{"formula": "Y3Cu2In3", "space_group": "P-62m", "property": "electric field gradients and quadrupole couplings", "method": {"name": "r²SCAN", "program": "dft", "known_error": "In our tests on 74 crystals, 83 quadrupole couplings of various elements lay typically 10% from the measured ones, and within 25% four times in five, though small ones can be far off."}, "notes": ["The gradients are for atoms at rest. Vzz is the tensor's principal value of largest size. A coupling is the size of eQVzz/h, for the isotope's tabulated quadrupole moment Q (Stone, IAEA, INDC(NDS)-0833, 2021).", "Spin–orbit coupling is left out, which can move the gradients at and beside In. In our tests it moved some heavy elements' by next to nothing, and Bi's in Bi₂Se₃ by over half."], "caution": "Some of these results are doubtful; see the notes after them.", "values": {"sites": {"Y": {"Vzz_1e21_V_per_m2": -3.86, "asymmetry": 0.9}, "Cu": {"Vzz_1e21_V_per_m2": 1.44, "asymmetry": 0.0, "Vzz_axis": "along c", "isotope": "63Cu", "quadrupole_coupling_size_MHz": 7.64, "highest_NQR_line_MHz": 3.82}, "In": {"Vzz_1e21_V_per_m2": -9.83, "asymmetry": 0.09, "isotope": "115In", "quadrupole_coupling_size_MHz": 183, "highest_NQR_line_MHz": 30.6}}}, "structure": {"cell": {"a": 7.477, "c": 3.78}, "sites": [["Y", "3f", 0.4105, 0, 0], ["Cu", "2d", "1/3", "2/3", 0.5], ["In", "3g", 0.7582, 0, 0.5]], "relaxed_in": "r²SCAN", "starting_structure": "a calculated one from the Alexandria database"}, "ground_state": {"method": "r²SCAN", "program": "dft", "energy_above_hull_meV_per_atom": 49, "magnetic_order": "none"}, "notes_on_the_results": {"notes": ["At Cu, a coarser mesh of k-points changes the gradient by 5%.", "By Löwdin's projections, Cu's d orbitals hold 9.69 electrons, and dxy + dx²−y² − (dxz + dyz)/2 − dz² is 0.00, with z along the axis of Vzz. These counts move charge from anions to cations, so they compare only between sites with like neighbours, and to about 0.03 electron. A positive imbalance makes Vzz more positive, but uneven p orbitals, which aren't counted, often outweigh it.", "At Y and In, a coarser mesh of k-points may change the gradient by up to a quarter, or by 0.04 × 10²¹ V/m² where it is small.", "Where the asymmetry is near 1, Vzz's sign and axis say little."]}, "run_times": {"this_property": ["r²SCAN single point with electric field gradients (8 atoms, 2,662 k-points): 19 s on 16 vCPUs (AMD EPYC).", "r²SCAN single point with electric field gradients (8 atoms, 1,377 k-points): 36 s on 4 vCPUs (AMD EPYC).", "r²SCAN single point (8 atoms, 637 k-points): 27 s on 4 vCPUs (AMD EPYC).", "Together these used 9.3 vCPU-minutes."]}}